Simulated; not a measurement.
{"formula": "K4Cu4OCl10", "space_group": "C2/c", "property": "electric field gradients and quadrupole couplings", "method": {"name": "r²SCAN+U (U = 3 eV on Cu)", "program": "dft", "known_error": "In our tests on 74 crystals, none a known magnet or with a U, 83 quadrupole couplings lay typically 10% from the measured ones, but small ones can be far off, and in four salts with nearly degenerate d orbitals Fe's Mössbauer splittings were mostly 1.6 to 3 times too large."}, "notes": ["The gradients are for atoms at rest. Vzz is the tensor's principal value of largest size. A coupling is the size of eQVzz/h, for the isotope's tabulated quadrupole moment Q (Stone, IAEA, INDC(NDS)-0833, 2021). A site's number counts its element's sites in the structure's order.", "The gradients are those of the magnetic state, whose order, uneven filling of the orbitals or slight distortion can give a site a gradient or an asymmetry that the structure's symmetry forbids. Where it makes a site's atoms differ, the largest is given. An NQR line leaves out the hyperfine field of that order, which would split it.", "The remaining notes are on the crystal's structure and ground state.", "In our tests on five chlorides and bromides, the gap in r²SCAN with a U was up to 1.5 eV too narrow.", "r²SCAN+U can choose the wrong magnetic order, or give one to a crystal that really has none."], "caution": "Some of these results are doubtful; see the notes after them.", "structure": {"cell": {"a": 14.686, "b": 14.936, "c": 8.907, "beta": 104.22}, "sites": [["K", "8f", 0.1276, 0.0756, 0.1303], ["K", "8f", 0.1577, 0.3731, 0.3774], ["Cu", "8f", 0.062, 0.2082, 0.6303], ["Cu", "8f", 0.0941, 0.3572, 0.8835], ["O", "4e", 0, 0.7171, 0.25], ["Cl", "4e", 0, 0.5215, 0.25], ["Cl", "4e", 0, 0.9148, 0.25], ["Cl", "8f", 0.0503, 0.276, 0.0841], ["Cl", "8f", 0.1223, 0.1171, 0.4784], ["Cl", "8f", 0.1966, 0.2948, 0.728], ["Cl", "8f", 0.2063, 0.4391, 0.0425]], "relaxed_in": "r²SCAN+U (U = 3 eV on Cu)", "starting_structure": "a measured one from the Crystallography Open Database"}, "values": {"sites": {"K1": {"Vzz_1e21_V_per_m2": 1.24, "asymmetry": 0.93, "isotope": "39K", "quadrupole_coupling_size_MHz": 1.81, "highest_NQR_line_MHz": 1.03}, "K2": {"Vzz_1e21_V_per_m2": -1.27, "asymmetry": 0.4, "isotope": "39K", "quadrupole_coupling_size_MHz": 1.85, "highest_NQR_line_MHz": 0.95}, "Cu1": {"Vzz_1e21_V_per_m2": 15.9, "asymmetry": 0.22, "Vzz_axis": "towards a neighbouring O", "isotope": "63Cu", "quadrupole_coupling_size_MHz": 84.4, "highest_NQR_line_MHz": 42.5}, "Cu2": {"Vzz_1e21_V_per_m2": 16.6, "asymmetry": 0.2, "Vzz_axis": "towards a neighbouring O", "isotope": "63Cu", "quadrupole_coupling_size_MHz": 88.3, "highest_NQR_line_MHz": 44.5}, "O": {"Vzz_1e21_V_per_m2": 2.53, "asymmetry": 0.33, "isotope": "17O", "quadrupole_coupling_size_MHz": 1.56, "highest_NQR_line_MHz": 0.46}, "Cl1": {"Vzz_1e21_V_per_m2": -8.88, "asymmetry": 0.07, "isotope": "35Cl", "quadrupole_coupling_size_MHz": 17.5, "highest_NQR_line_MHz": 8.78}, "Cl2": {"Vzz_1e21_V_per_m2": -6.64, "asymmetry": 0.17, "isotope": "35Cl", "quadrupole_coupling_size_MHz": 13.1, "highest_NQR_line_MHz": 6.59}, "Cl3": {"Vzz_1e21_V_per_m2": -6.33, "asymmetry": 0.28, "isotope": "35Cl", "quadrupole_coupling_size_MHz": 12.5, "highest_NQR_line_MHz": 6.33}, "Cl4": {"Vzz_1e21_V_per_m2": 11.8, "asymmetry": 0.06, "isotope": "35Cl", "quadrupole_coupling_size_MHz": 23.2, "highest_NQR_line_MHz": 11.6}, "Cl5": {"Vzz_1e21_V_per_m2": -8.17, "asymmetry": 0.57, "isotope": "35Cl", "quadrupole_coupling_size_MHz": 16.1, "highest_NQR_line_MHz": 8.5}, "Cl6": {"Vzz_1e21_V_per_m2": 12.7, "asymmetry": 0.13, "isotope": "35Cl", "quadrupole_coupling_size_MHz": 25.2, "highest_NQR_line_MHz": 12.6}}}, "ground_state": {"method": "r²SCAN+U", "program": "dft", "energy_above_hull_meV_per_atom": 0, "magnetic_order": "antiferromagnetic"}, "notes_on_the_results": {"notes": ["By Löwdin's projections, Cu1's d orbitals hold 9.37 electrons, and dxy + dx²−y² − (dxz + dyz)/2 − dz² is +0.58, with z along the axis of Vzz; Cu2's d orbitals hold 9.36 electrons, and dxy + dx²−y² − (dxz + dyz)/2 − dz² is +0.60, with z along the axis of Vzz. These counts move charge from anions to cations, so they compare only between sites with like neighbours, and to about 0.03 electron. A positive imbalance makes Vzz more positive, but uneven p orbitals, which aren't counted, often outweigh it.", "Where the asymmetry is near 1, Vzz's sign and axis say little.", "The remaining notes are on the crystal's structure and ground state.", "The electrons with a U may settle in several states, and this is the lowest that a search found in this cell."]}, "run_times": {"this_property": ["r²SCAN+U single point with electric field gradients (38 atoms, 48 k-points, spin-polarised): 3.1 min on 16 vCPUs (AMD EPYC).", "r²SCAN+U single point (38 atoms, 48 k-points, spin-polarised): 3.0 min on 16 vCPUs (AMD EPYC).", "Together these used 98 vCPU-minutes."]}}